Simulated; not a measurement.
{"formula": "Cs5PTe", "space_group": "P4/mmm", "property": "spin–orbit splittings at the band edges", "method": {"name": "r²SCAN with spin–orbit coupling", "program": "dft", "known_error": "In our tests on 11 semiconductors with no atom heavier than tellurium, r²SCAN's split-off energies were typically 5% under the measured ones (in Carrier and Wei, arXiv:cond-mat/0403409), while its gaps are usually too narrow, and its spin splittings have had only one test against measurement (Sakano et al., arXiv:1205.3005)."}, "notes": ["The bands, and so the gap, were made self-consistent with spin–orbit coupling, with no atom moved.", "The crystal has an inversion, which with time reversal keeps every level twofold, so no band's spins are split."], "caution": "The crystal's structure or ground state is in some doubt; see the notes after the results.", "structure": {"cell": {"a": 5.879, "c": 9.36}, "sites": [["Cs", "1a", 0, 0, 0], ["Cs", "4i", 0, 0.5, 0.2929], ["P", "1b", 0, 0, 0.5], ["Te", "1c", 0.5, 0.5, 0]], "relaxed_in": "r²SCAN+rVV10", "starting_structure": "a guess, made by putting other elements into another crystal's structure, and relaxing or resizing it with learned potentials"}, "values": {"r²SCAN_gap_without_the_coupling_eV": 0.43, "r²SCAN_gap_with_the_coupling_eV": 0.44, "valence_top_at": "M", "conduction_bottom_at": "Γ", "valence_spin_splitting_meV": 0, "valence_spin_splitting_coefficient_α_eV_Å": 0, "conduction_spin_splitting_meV": 0, "conduction_spin_splitting_coefficient_α_eV_Å": 0}, "ground_state": {"method": "r²SCAN+rVV10", "program": "dft", "energy_above_hull_meV_per_atom": 0, "magnetic_order": "none"}, "notes_on_the_results": {"notes": ["Without the coupling, neither edge is a threefold level that lies clear of the other bands, so no split-off energy is given.", "The remaining notes are on the crystal's structure and ground state.", "In r²SCAN+rVV10, a gap as narrow as this crystal's is often half the real one, or less."]}, "run_times": {"this_property": ["r²SCAN single point, 2 runs (7 atoms): 7 s (36 k-points) and 12 s (128 k-points) on 4 vCPUs (Intel Xeon).", "r²SCAN single point with band energies, 2 runs (7 atoms, 64 k-points): 11 s (bands at 15 k-points) and 29 s (bands at 63 k-points) on 4 vCPUs (Intel Xeon).", "r²SCAN+SOC single point with band energies (7 atoms, 75 k-points, with a search for the band edges over many further k-points): 6 s on 16 vCPUs (AMD EPYC).", "Together these used 5.5 vCPU-minutes."]}}